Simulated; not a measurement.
{"formula": "Ba2ZnCoO2Te2", "space_group": "P3m1", "property": "electric field gradients and quadrupole couplings", "method": {"name": "r²SCAN+rVV10", "program": "dft", "known_error": "In our tests on 74 crystals, none a known magnet or with a U, 83 quadrupole couplings lay typically 10% from the measured ones, but small ones can be far off, and in four salts with nearly degenerate d orbitals Fe's Mössbauer splittings were mostly 1.6 to 3 times too large."}, "notes": ["The gradients are for atoms at rest. Vzz is the tensor's principal value of largest size. A coupling is the size of eQVzz/h, for the isotope's tabulated quadrupole moment Q (Stone, IAEA, INDC(NDS)-0833, 2021). A site's number counts its element's sites in the structure's order.", "Spin–orbit coupling is left out, which can move the gradients at and beside Te. In our tests it moved some heavy elements' by next to nothing, and Bi's in Bi₂Se₃ by over half.", "The gradients are those of the magnetic state, whose order, uneven filling of the orbitals or slight distortion can give a site a gradient or an asymmetry that the structure's symmetry forbids. Where it makes a site's atoms differ, the largest is given. An NQR line leaves out the hyperfine field of that order, which would split it.", "The remaining notes are on the crystal's structure and ground state.", "Without a U, the gap in r²SCAN+rVV10 of a compound with moments on an open d shell can be several times too narrow.", "r²SCAN+rVV10 can choose the wrong magnetic order, or give one to a crystal that really has none.", "r²SCAN puts the magnetic metals Cr, Fe and Co too low in energy beside many of their compounds, so this crystal's energy above the hull may be too high."], "caution": "The crystal's structure or ground state is in some doubt; see the notes after the results.", "structure": {"cell": {"a": 4.293, "c": 12.559}, "sites": [["Ba", "1a", 0, 0, 0], ["Ba", "1b", "1/3", "2/3", 0.4944], ["Zn", "1c", "2/3", "1/3", 0.7021], ["Co", "1c", "2/3", "1/3", 0.2052], ["O", "1c", "2/3", "1/3", 0.0587], ["O", "1c", "2/3", "1/3", 0.5523], ["Te", "1a", 0, 0, 0.2797], ["Te", "1b", "1/3", "2/3", 0.785]], "relaxed_in": "r²SCAN+rVV10", "starting_structure": "a calculated one from the Open Quantum Materials Database"}, "values": {"sites": {"Ba1": {"Vzz_1e21_V_per_m2": 9.5, "asymmetry": 0.0, "isotope": "137Ba", "quadrupole_coupling_size_MHz": 54.2, "highest_NQR_line_MHz": 27.1}, "Ba2": {"Vzz_1e21_V_per_m2": 12.4, "asymmetry": 0.02, "isotope": "137Ba", "quadrupole_coupling_size_MHz": 70.6, "highest_NQR_line_MHz": 35.3}, "Zn": {"Vzz_1e21_V_per_m2": -7.57, "asymmetry": 0.0, "isotope": "67Zn", "quadrupole_coupling_size_MHz": 22.3, "highest_NQR_line_MHz": 6.7}, "Co": {"Vzz_1e21_V_per_m2": 3.75, "asymmetry": 0.23, "Vzz_axis": "along c (towards a neighbouring O)", "isotope": "59Co", "quadrupole_coupling_size_MHz": 38.1, "highest_NQR_line_MHz": 8.12}, "O1": {"Vzz_1e21_V_per_m2": 3.72, "asymmetry": 0.07, "isotope": "17O", "quadrupole_coupling_size_MHz": 2.3, "highest_NQR_line_MHz": 0.689}, "O2": {"Vzz_1e21_V_per_m2": 5.96, "asymmetry": 0.0, "isotope": "17O", "quadrupole_coupling_size_MHz": 3.69, "highest_NQR_line_MHz": 1.11}, "Te1": {"Vzz_1e21_V_per_m2": -8.46, "asymmetry": 0.12}, "Te2": {"Vzz_1e21_V_per_m2": -12.5, "asymmetry": 0.0}}}, "ground_state": {"method": "r²SCAN+rVV10", "program": "dft", "energy_above_hull_meV_per_atom": 59, "magnetic_order": "antiferromagnetic"}, "notes_on_the_results": {"notes": ["By Löwdin's projections, Co's d orbitals hold 7.48 electrons, and dxy + dx²−y² − (dxz + dyz)/2 − dz² is +0.40, with z along the axis of Vzz. These counts move charge from anions to cations, so they compare only between sites with like neighbours, and to about 0.03 electron. A positive imbalance makes Vzz more positive, but uneven p orbitals, which aren't counted, often outweigh it.", "The remaining notes are on the crystal's structure and ground state.", "A non-collinear magnetic order, of which none was calculated, is likely to be lower.", "In its magnetic order, a distortion shifts atoms by up to 0.01 Å, which is averaged out in the structure that is given."]}, "run_times": {"this_property": ["r²SCAN+rVV10 single point with electric field gradients (32 atoms, 72 k-points, spin-polarised): 3.0 min on 16 vCPUs (AMD EPYC).", "r²SCAN+rVV10 single point (32 atoms, 72 k-points, spin-polarised): 4.5 min on 16 vCPUs (AMD EPYC).", "Together these used 2.0 vCPU-hours."]}}